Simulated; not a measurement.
{"formula": "Mn3Zn", "space_group": "P4/mmm", "property": "relaxed structure and formation energy", "method": {"name": "r²SCAN", "program": "dft", "known_error": "On magnetic metals in our tests, it missed measured formation enthalpies by 0.08 eV per atom and volumes by 2% on average. Its competing phases and elements may have used any of our builds. Put on one zero, their energies agreed within 0.13 meV per atom in nine of ten, but about one magnetic run in fifty ended in another state."}, "notes": ["A learned potential took the relaxation's first steps, and DFT finished it. No distortion of lower symmetry was looked for, except any that an order of spins or orbitals brings, so the crystal may be unstable against one.", "The hull is built from a list of measured and predicted phases of these elements, in the same method. Most of those were relaxed by a learned potential and then loosely by DFT, which in a few left the potential's cell as it was.", "In our tests the cohesive energies of 22 transition metals missed by 0.4 eV per atom on average, and a compound carries its elements' errors in proportion.", "The states at the Fermi level are averaged over about 0.1 eV.", "A label such as Mn1 counts that element's sites, in the structure's order.", "The formation energy is relative to antiferromagnetic δ-Mn (lower in r²SCAN than its usual form) and hcp Zn.", "r²SCAN can give a metal moments that are too large, or that the real one lacks, and can choose the wrong order.", "r²SCAN's large moments on Mn made several metals' volumes over 5% too large in our tests."], "caution": "Some of these results are doubtful; see the notes after them.", "values": {"formation_energy_eV_per_atom": -0.065, "energy_above_hull_meV_per_atom": 5, "cohesive_energy_eV_per_atom": 2.85, "band_gap_eV": 0.0, "states_at_fermi_level_per_eV_per_atom": 0.55, "unenhanced_sommerfeld_coefficient_mJ_per_K2_per_mol_of_atoms": 1.29, "density_g_per_cm3": 6.59, "volume_Å3_per_atom": 14.5, "magnetic_order": "ferrimagnetic", "kind_of_order_is_decided_in_this_method": true, "net_moment_μB_per_formula_unit": 3.78, "dimensions_of_bonding": 3, "is_polar": false, "nearest_neighbours_Å": {"Mn–Mn": 2.66, "Mn–Zn": 2.66}, "neighbours": {"Mn1": "12 Mn (8 at 2.66 and 4 at 3.09 Å) and 2 Zn at 3.03 Å", "Mn2": "4 Zn at 2.66 Å and 10 Mn (4 at 2.66 and 6 at 3.02 to 3.09 Å)", "Zn": "10 Mn (8 at 2.66 and 2 at 3.03 Å) and 4 Zn at 3.09 Å"}, "lowest_mixture_of_other_formulas": [{"formula": "Mn2Zn", "space_group": "I4/mmm", "share_of_atoms": 0.75, "formation_energy_eV_per_atom": -0.093, "structure_is_from": "our own calculations"}, {"formula": "Mn", "share_of_atoms": 0.25}], "energy_above_that_mixture_meV_per_atom": 5}, "structure": {"cell": {"a": 3.094, "c": 6.058}, "sites": [["Mn", "1a", 0, 0, 0], ["Mn", "2h", 0.5, 0.5, 0.2509], ["Zn", "1b", 0, 0, 0.5]], "relaxed_in": "r²SCAN", "before_relaxation": {"source": "a calculated one from the Alexandria database", "space_group": "P4/mmm", "cell": {"a": 2.651, "c": 7.018}, "sites": [["Mn", "1a", 0, 0, 0], ["Mn", "2h", 0.5, 0.5, 0.2339], ["Zn", "1b", 0, 0, 0.5]]}}, "notes_on_the_results": {"notes": ["The crystal's relaxation moved far from the starting structure.", "Another structure of this formula, one built by analogy in space group P4/mmm too but with its atoms arranged differently, lies 56 meV per atom above the crystal."]}, "run_times": {"relaxation_and_ground_state": ["The learned potential PET-OMat, first guess at the structure, which DFT may not use (4 atoms): 10 s on 4 vCPUs (AMD EPYC).", "r²SCAN single point, 28 runs (spin-polarised): from 4 s (4 atoms, 144 k-points) to 15 s (8 atoms, 384 k-points, light settings) on 4 vCPUs (AMD EPYC), summing to 4.4 min.", "r²SCAN single point, 2 runs (8 atoms, spin-polarised, light settings): 5 s (400 k-points) and 8 s (384 k-points) on 16 vCPUs (AMD EPYC).", "r²SCAN relaxation, 6 runs (4 atoms, spin-polarised): from 11 s (648 k-points, 7 steps) to 28 s (726 k-points, 12 steps) on 4 vCPUs (AMD EPYC), summing to 1.9 min.", "r²SCAN relaxation, 6 runs (spin-polarised): from 7 s (8 atoms, 384 k-points, 7 steps) to 21 s (4 atoms, 3,468 k-points, 7 steps) on 16 vCPUs (AMD EPYC), summing to 92 s.", "r²SCAN single point with band energies (4 atoms, 3,584 k-points, bands at 325 k-points, spin-polarised): 11 s on 16 vCPUs (AMD EPYC).", "Together these used 57 vCPU-minutes."]}}